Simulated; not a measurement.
{"material": "SrPtSn", "space_group": "Pnma (62)", "method": "Plane-wave PAW DFT in our DFT code, on a perfect, fully ordered crystal, which may really be disordered, or stable only at another pressure or temperature. The main method, r²SCAN, relaxed it at 0 K within its space group, and searched its primitive cell for a lower electronic or magnetic state. Its Fermi surface is in r²SCAN, PBEsol, LAK (the meta-GGA of Lebeda, Aschebrock and Kümmel), HSE06 and r²SCAN with spin–orbit coupling, all from that structure and any moments, with no further search. Spin–orbit coupling is left out unless it's named. The interpolated bands were cut into sheets at a row of energies, for a thermal mean at 295 K, and Chambers's formula was summed over the electrons' semiclassical orbits on them, without magnetic breakdown. Except in any section on phonons, the scattering isn't calculated. Every state is assumed to have either the same mean free path λ or the same relaxation time, whose size then cancels from the weak-field Hall coefficient. In r²SCAN, PBEsol and r²SCAN with spin–orbit coupling the sheets are the program's coarser ones, since the run with the usual ones failed. The Hall tensors for assumed scattering in r²SCAN, PBEsol and r²SCAN with spin–orbit coupling, at 295 K, and any bands' parts of them, come instead from further runs, in which our own code summed the weak-field limit of Chambers's formula over the sheets' triangles, with no orbits. Those sheets were cut at the usual accuracy, though in PBEsol and r²SCAN with spin–orbit coupling without the program's optional refinement.", "definitions": "The Hall tensor R is that of E = (R B) × J, and is negative for electrons. Its mean is a third of its trace. The Hall density is 1/|eR|, from that mean, and counts the carriers only for a single round pocket. ρλ is the resistivity times an equal path, and its mean is that of the mean conductivity. The Hall mobility is the size of the mean R over the mean resistivity, so in an anisotropic metal it mixes directions. It's left out where the anisotropy is extreme, or puts it above the mobility for every choice of axes. The ballistic conductance is per area of the named plane. x lies along a, y in the plane of a and b, and z at right angles to both.", "tests": "Our tests, as shares of a Hall tensor's largest component (or of 0.5e-10 m³/C, if that is more), for assumed scattering: in the main method, finer meshes and sheets moved about 4,000 metals' tensors at 0 K by a median 0.3%, about one in 100 by over 10%, and the worst by 56%. Our own sum over the triangles stands in for the orbits where the usual sheets failed, where ρλ differs over tenfold between directions, or where the tensors at 0 and 295 K lie very far apart. In PBEsol, VASP with BoltzTraP2 repeated 131 cells of up to 8 atoms within a median 2.5% for equal paths and 5% for equal times, though a tenth were over about 20% off, and the worst 73%. The finer settings moved the mean transverse magnetoresistance at 100 T nm by a median 0.3% of itself and up to 20%, where it's over 0.001%. HSE06's k-mesh is twice as coarse as the others', and neither it nor the phonons' meshes were tested.", "lab_check": "Our Hall coefficients missed their lab check, which was fixed beforehand for equal paths. In 15 nonmagnetic compounds at room temperature, two of them silicides and none an aluminide, the main method's differed from the measured ones by a median 59%, with one sign wrong, and 5 of 14 elements' signs were wrong too. For equal times the compounds' differed by 57%, with no sign wrong. With the phonons' own scattering they differed by 39%, with no sign wrong, in the 14 that gave a value. Most of the measurements are of films or were read off figures, and three doubtful ones were left out. Other studies of three of our worst misses, which we looked for only afterwards, differ from those used by up to tenfold and lie nearer to ours, so these figures may overstate our errors up to twofold.", "series": ["Crystals in Pnma with 4 Pt, 4 Sn and 4 X in the primitive cell: Hall coefficients", "Crystals in Pnma with 4 Pt, 4 Sr and 4 X in the primitive cell: Hall coefficients"], "doubts": ["Some of these results are doubtful; see the notes after them."], "with_the_phonons'_scattering": "Its phonons weren't calculated, so its stability is unchecked too.", "Hall_coefficient_at_295_K_for_assumed_scattering_1e-10_m3_C": {"r²SCAN": {"equal_mean_free_paths": {"field along a": 2.16, "field along b": -1.87, "field along c": -0.597, "mean": -0.1}, "equal_relaxation_times": {"field along a": 5.71, "field along b": -1.88, "field along c": 3.11, "mean": 2.31}}, "PBEsol": {"equal_mean_free_paths": {"field along a": 2.06, "field along b": -2.44, "field along c": -0.221, "mean": -0.201}, "equal_relaxation_times": {"field along a": 5.32, "field along b": -2.27, "field along c": 2.91, "mean": 1.99}}, "LAK": {"equal_mean_free_paths": {"field along a": 1.95, "field along b": -1.94, "field along c": -0.533, "mean": -0.175}, "equal_relaxation_times": {"field along a": 6.02, "field along b": -1.89, "field along c": 3.71, "mean": 2.62}}, "HSE06": {"equal_mean_free_paths": {"field along a": 1.65, "field along b": -2.58, "field along c": -0.334, "mean": -0.42}, "equal_relaxation_times": {"field along a": 5.63, "field along b": -2.41, "field along c": 2.5, "mean": 1.91}}, "r²SCAN with spin–orbit coupling": {"equal_mean_free_paths": {"field along a": 1.42, "field along b": -2.8, "field along c": 0.051, "mean": -0.443}, "equal_relaxation_times": {"field along a": 6.01, "field along b": -3.5, "field along c": 3.87, "mean": 2.13}}}, "its_mean_for_equal_paths": {"sign": "All 5 methods with a value have it negative, though they share that assumption.", "range_across_methods_1e-10_m3_C": 0.343, "as_percent_of_their_mean_size": 130.0, "equal_times_give_the_opposite_sign_in": ["r²SCAN", "PBEsol", "LAK", "HSE06", "r²SCAN with spin–orbit coupling"]}, "by_band_in_r²SCAN_for_equal_paths": {"about": "The bands near the Fermi level, upwards in energy, but for those with next to no part. Two that a screw axis sticks together on a face of the zone count as one.", "bands": [{"percent_of_the_conductivity": 0.1, "part_of_the_mean_Hall_coefficient_1e-10_m3_C": 0.085}, {"percent_of_the_conductivity": 52.6, "part_of_the_mean_Hall_coefficient_1e-10_m3_C": 5.91}, {"percent_of_the_conductivity": 47.3, "part_of_the_mean_Hall_coefficient_1e-10_m3_C": -6.09}]}, "magnetoresistance": {"about": "The rise of the resistivity in a field, in % and to no finer than 0.001, for equal paths. It depends only on the field times the path. A mean is over fields and currents along x, y and z. These values have no lab check.", "transverse_mean": {"r²SCAN": {"100 T nm": 2.1, "1000 T nm": 51.0}, "PBEsol": {"100 T nm": 2.2, "1000 T nm": 53.0}, "LAK": {"100 T nm": 2.1, "1000 T nm": 50.0}, "HSE06": {"100 T nm": 2.1, "1000 T nm": 49.0}, "r²SCAN with spin–orbit coupling": {"100 T nm": 2.1, "1000 T nm": 50.0}}, "longitudinal_mean": {"r²SCAN": {"100 T nm": 0.96, "1000 T nm": 19.0}, "PBEsol": {"100 T nm": 1.0, "1000 T nm": 19.0}, "LAK": {"100 T nm": 0.92, "1000 T nm": 18.0}, "HSE06": {"100 T nm": 0.9, "1000 T nm": 18.0}, "r²SCAN with spin–orbit coupling": {"100 T nm": 0.75, "1000 T nm": 17.0}}, "in_r²SCAN_at_100_T_nm": {"field along x": {"current along x": 1.3, "current along y": 1.1, "current along z": 3.2}, "field along y": {"current along x": 2.8, "current along y": 0.52, "current along z": 2.2}, "field along z": {"current along x": 2.8, "current along y": 0.86, "current along z": 1.0}}}, "Fermi_surface": {"r²SCAN": {"rho_lambda_1e-16_ohm_m2": {"along a": 31.4, "along b": 19.7, "along c": 22.2, "mean": 23.5}, "mean_speed_1e5_m_s": 5.77, "ballistic_conductance_1e15_S_m2": {"(001)": 0.316, "(100)": 0.256, "(010)": 0.349, "(110)": 0.328, "(101)": 0.302, "(011)": 0.355, "(111)": 0.335}}, "PBEsol": {"rho_lambda_1e-16_ohm_m2": {"along a": 30.5, "along b": 19.8, "along c": 22.4, "mean": 23.4}, "mean_speed_1e5_m_s": 5.42, "ballistic_conductance_1e15_S_m2": {"(001)": 0.315, "(100)": 0.261, "(010)": 0.35, "(110)": 0.33, "(101)": 0.303, "(011)": 0.354, "(111)": 0.335}}, "LAK": {"rho_lambda_1e-16_ohm_m2": {"along a": 31.7, "along b": 19.8, "along c": 22.5, "mean": 23.7}, "mean_speed_1e5_m_s": 5.95, "ballistic_conductance_1e15_S_m2": {"(001)": 0.311, "(100)": 0.253, "(010)": 0.347, "(110)": 0.325, "(101)": 0.299, "(011)": 0.353, "(111)": 0.333}}, "HSE06": {"rho_lambda_1e-16_ohm_m2": {"along a": 32.0, "along b": 20.2, "along c": 22.5, "mean": 24.0}, "mean_speed_1e5_m_s": 6.79, "ballistic_conductance_1e15_S_m2": {"(001)": 0.31, "(100)": 0.25, "(010)": 0.34, "(110)": 0.32, "(101)": 0.298, "(011)": 0.348, "(111)": 0.328}}, "r²SCAN with spin–orbit coupling": {"rho_lambda_1e-16_ohm_m2": {"along a": 33.3, "along b": 19.8, "along c": 24.9, "mean": 24.9}, "mean_speed_1e5_m_s": 5.18, "ballistic_conductance_1e15_S_m2": {"(001)": 0.286, "(100)": 0.241, "(010)": 0.341, "(110)": 0.319, "(101)": 0.278, "(011)": 0.341, "(111)": 0.321}}}, "at_0_K": {"Hall_coefficient_1e-10_m3_C": {"r²SCAN": {"equal_mean_free_paths": {"field along a": 2.29, "field along b": -2.03, "field along c": 0.227, "mean": 0.162}, "equal_relaxation_times": {"field along a": 5.84, "field along b": -2.0, "field along c": 3.35, "mean": 2.4}}}, "largest_change_of_a_component_with_finer_meshes_and_sheets_in_r²SCAN": {"equal_mean_free_paths": {"1e-10_m3_C": 0.004, "percent_of_the_largest_component": 0.2}, "equal_relaxation_times": {"1e-10_m3_C": 0.012, "percent_of_the_largest_component": 0.2}}}, "copper_calculated_likewise": {"Hall_coefficient_at_295_K_1e-10_m3_C": {"with_the_phonons'_scattering": {"r²SCAN": -0.399, "PBEsol": -0.389, "RPBE": -0.477}, "equal_mean_free_paths": {"r²SCAN": -0.357, "PBEsol": -0.358, "LAK": -0.35, "HSE06": -0.375}, "equal_relaxation_times": {"r²SCAN": -0.452, "PBEsol": -0.453, "LAK": -0.444, "HSE06": -0.472}}, "transverse_magnetoresistance_at_100_T_nm_percent": {"r²SCAN": 0.027, "PBEsol": 0.027, "LAK": 0.027, "HSE06": 0.028}}, "structure_in_r²SCAN": {"conventional_cell": {"lengths_A": [7.6955, 4.7462, 8.0114], "angles_deg": [90.0, 90.0, 90.0]}, "primitive_vectors_A": [[7.6955, 0.0, 0.0], [0.0, 4.7462, 0.0], [0.0, 0.0, 8.0114]], "fractional_sites": [["Sr", 0.0202, 0.25, 0.1827], ["Sr", 0.4798, 0.75, 0.6827], ["Sr", 0.9798, 0.75, 0.8173], ["Sr", 0.5202, 0.25, 0.3173], ["Pt", 0.2998, 0.25, 0.8945], ["Pt", 0.2002, 0.75, 0.3945], ["Pt", 0.7002, 0.75, 0.1055], ["Pt", 0.7998, 0.25, 0.6055], ["Sn", 0.1627, 0.25, 0.5757], ["Sn", 0.3373, 0.75, 0.0757], ["Sn", 0.8373, 0.75, 0.4243], ["Sn", 0.6627, 0.25, 0.9243]]}, "notes_on_the_results": {"doubts": ["The mean Hall coefficient's sign depends on the scattering: r²SCAN's for equal paths is the opposite of that for equal times, and so may be wrong.", "In r²SCAN its bands' parts of the mean Hall coefficient for equal paths nearly cancel, so unequal scattering could change even its sign."]}, "run_times": ["r²SCAN relaxation of the crystal, with a search for lower electronic states, in our DFT code (12 atoms): 549 s on 32 vCPUs (Intel Xeon).", "r²SCAN Fermi sheets at 295 K, with their orbits in a magnetic field, in our DFT code, in which at least one calculation stopped for want of memory: 276 s on 16 vCPUs (Intel Xeon).", "r²SCAN Fermi sheets at 295 K, with their orbits in a magnetic field, in our DFT code (12 atoms): 99 s on 16 vCPUs (AMD EPYC 9755).", "r²SCAN Fermi sheets at 0 K, with their orbits in a magnetic field, in our DFT code, 2 runs (12 atoms): 89 to 153 s each on 16 vCPUs (AMD EPYC 9755, Intel Xeon).", "PBEsol Fermi sheets at 295 K, with their orbits in a magnetic field, in our DFT code, in which at least one calculation stopped for want of memory: 114 s on 16 vCPUs (Intel Xeon).", "PBEsol Fermi sheets at 295 K, with their orbits in a magnetic field, in our DFT code (12 atoms): 39 s on 16 vCPUs (AMD EPYC).", "LAK Fermi sheets at 295 K, with their orbits in a magnetic field, in our DFT code (12 atoms): 223 s on 16 vCPUs (AMD EPYC).", "HSE06 Fermi sheets at 295 K, with their orbits in a magnetic field, in our DFT code (12 atoms): 551 s on 16 vCPUs (AMD EPYC 9755).", "r²SCAN with spin–orbit coupling Fermi sheets at 295 K, with their orbits in a magnetic field, in our DFT code, in which at least one calculation stopped for want of memory: 351 s on 16 vCPUs (AMD EPYC 9755).", "r²SCAN with spin–orbit coupling Fermi sheets at 295 K, with their orbits in a magnetic field, in our DFT code (12 atoms): 208 s on 16 vCPUs (Intel Xeon).", "r²SCAN Fermi sheets at 295 K, for the sum over their triangles, in our DFT code (12 atoms): 638 s on 16 vCPUs (Intel Xeon).", "PBEsol Fermi sheets at 295 K, for the sum over their triangles, in our DFT code (12 atoms): 56 s on 16 vCPUs (Intel Xeon).", "r²SCAN with spin–orbit coupling Fermi sheets at 295 K, for the sum over their triangles, in our DFT code (12 atoms): 167 s on 16 vCPUs (AMD EPYC)."]}